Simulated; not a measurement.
{"formula": "SrMg2Ag", "space_group": "Cmcm", "property": "surface energy and work function", "of": {"face": "(0 1 0)", "termination": "Sr, with 2 Mg at 1.20 Å beneath it as cut"}, "method": {"name": "r²SCAN on a slab", "program": "dft", "known_error": "In our r²SCAN tests, work functions were 0.2 eV too low on average and up to 0.7 (37 faces of 16 crystals), and five elements' mean surface energies within 21% of measurement; compounds' are untested."}, "notes": ["The surface stress is rough: in our test on one face of a metal, it went from 0.8 to 1.9 N/m with the mesh and the thickness.", "The cut breaks 20.8 Sr–Mg (3.69 Å) and 5.2 Sr–Ag (3.19 Å) bonds per nm², for the two new faces together.", "The slab is bare and stoichiometric. A learned potential (PET-OMat) chose its cut and starting positions, from which r²SCAN relaxed it. A reconstruction may have been missed, and no other thickness was tried."], "values": {"surface_energy_J_per_m2": 0.59, "work_function_eV": 2.54, "tensile_surface_stress_averaged_over_directions_N_per_m": 0.3, "outer_atoms_move_out_from_slab_middle_A": {"Sr": -0.07}}, "structure": {"cell": {"a": 4.519, "b": 11.272, "c": 8.503}, "sites": [["Sr", "4c", 0, 0.0536, 0.25], ["Mg", "8f", 0, 0.3395, 0.0579], ["Ag", "4c", 0, 0.7707, 0.25]], "relaxed_in": "r²SCAN", "starting_structure": "a calculated one from the Materials Cloud three-dimensional crystals database, as copied in the data set Massive Atomic Diversity", "slab": {"atoms": 24, "thickness_A": 16.9, "surface_cell": {"a": 4.52, "b": 8.5, "gamma": 90.0}}}, "ground_state": {"method": "r²SCAN", "program": "dft", "energy_above_hull_meV_per_atom": 0, "magnetic_order": "none"}, "run_times": {"this_property": ["The learned potential PET-OMat, first guess at the structure, which DFT may not use (8 atoms): 7 s on 4 vCPUs (AMD EPYC).", "The learned potential PET-OMat, screening and relaxations of candidate slabs, 3 runs (at most 112 atoms): from 21 s (1 face) to 1.9 min (13 faces) on 16 vCPUs (Intel Xeon), summing to 2.6 min.", "r²SCAN relaxation in a fixed cell, 3 runs (cell with vacuum): from 16 s (16 atoms, 64 k-points, 3 steps) to 53 s (40 atoms, 20 k-points, 4 steps) on 16 vCPUs (AMD EPYC), summing to 1.7 min.", "r²SCAN single point, 6 runs: from 10 s (8 atoms, 1,008 k-points) to 45 s (8 atoms, 1,015 k-points) on 16 vCPUs (AMD EPYC), summing to 2.6 min.", "Together these used 1.9 vCPU-hours.", "These runs were for 3 cuts of its faces together."]}}